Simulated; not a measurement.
{"material": "A free film of polar orthorhombic (Pca2₁) HfO2 with (100) faces, 6 layers of cations thick, in a 1×2 cell, at its crystal's own lattice, bare, doped with 1 × (1 Ti for Hf) in the cell", "series": ["A free film of HfO2, 6 layers of cations thick, with 4 in each, at its crystal's own lattice, doped with 1 × (1 Ti for Hf) in the cell. What changes is the phase and its face.", "A free film of polar orthorhombic (Pca2₁) HfO2 with (100) faces, 6 layers of cations thick, in a 1×2 cell, at its crystal's own lattice, bare, doped with 1 × (a dopant's neutral group) in the cell. What changes is the dopant.", "A free film of a compound in the phase polar orthorhombic (Pca2₁) with (100) faces, 6 layers of cations thick, in a 1×2 cell, at its crystal's own lattice, bare, doped with 1 × (1 Ti for the host's cation) in the cell. What changes is the compound."], "method": "Plane-wave PAW DFT in VASP 6.6.1, with static nuclei and a 600 eV cutoff, on a neutral periodic film of Hf23TiO48 with 14 Å of vacuum and a dipole correction. It was cut from the crystal's r²SCAN+rVV10 structure (indexed on a cell of 5.225, 5.015 and 5.038 Å at 90.0°, 90.0° and 90.0°), with a face of 5.015 × 10.076 Å at 90.0°. Energies are on a 2×1 k-mesh that is shifted off Γ. Levels are on a 2×1 one with Γ, which can miss a band's edge, and so are HSE06's energies, as differences from r²SCAN+rVV10's. One-shot HSE06 is HSE06's energy and levels on r²SCAN+rVV10's orbitals, without self-consistency. There is no vibrational energy, substrate or electrode. The cell has 24 cation sites, 4 in each layer, so the dopants aren't dilute. At each depth the learned potential PET-MAD, with an electrostatic term of ours, searched their sites and surroundings, from the undoped film's r²SCAN+rVV10 structure. The dopants stay in the named layers of cations, or for an anion beside them, and anything that only balances their charge may lie about a layer further. The middle is only 2 layers under a face's, so it isn't the bulk. It is both central layers, which dopants may share, so the sign of the vacuum's step there can depend on which the search took. r²SCAN+rVV10 relaxed the lowest few, with every atom free and steps from PET-MAD, and the other functionals' values are single points on the lowest that keeps the phase, or failing that the lowest. For the solution energy the undoped film takes up 1 cation of rutile TiO2 and gives off 1 cation of monoclinic HfO2. By our own mark, a doped film keeps its phase if the bonds of the half of its cations that lie furthest from the dopants are, as vectors, within 0.16 Å of the undoped film's on average.", "known_errors": ["r²SCAN+rVV10's segregation energies, against 4 estimated from annealed surfaces (Y in ZrO2 and Al2O3, Ca in MgO and Mg in Al2O3): 143% off on average (our mark is 50%), and 3 are too large in size; 4 of 4 have the right sign. This missed our marks. Their trends across dopants, and the solution energies, are unchecked.", "The crystals' ionisation energies in HSE06, one-shot or self-consistent, against 9 from photoemission on oxides and GaN: 7% off on average (our mark is 10%), and 3 are too large in size; the changes between them are 71% off (mark 50%), and 24 of 27 go the right way. This missed our marks.", "A search with twice the effort, from another seed, found a lower form, by over 0.05 eV a cell, in 3 of 35 of the dopants' depths that keep their phase. The largest gain was 1.05 eV a cell, or 70% of their mean solution energy.", "In PBEsol, Quantum ESPRESSO's energies for each area differ from VASP's by 1.1% on average, in 82 of our bare films.", "On average over the 348 of our bare HfO2 films that had both, one-shot HSE06 differs from self-consistent HSE06 by 0.3% in the energy for each area, +0.05 eV (+0.6%) in the ionisation energy and +0.13 eV (+2.5%) in the gap.", "Another code, our DFT code, with its own PAW files, puts the polar, antipolar and tetragonal crystals' r²SCAN+rVV10 energies over the monoclinic's within 2.1 meV per cation of VASP's, and within 3.5%.", "A dopant's own empty level may be further off. One-shot gaps are wider than self-consistent ones by 10% in TiO2, 32% in CeO2, and within 5% of them in our other compounds that had both.", "A doped film often has several nearly tied forms, and which is lowest can change the vacuum's step by 1 eV, or as much as its whole size."], "doubts": ["Some of these results are doubtful; see the notes after them."], "thickness_at_the_crystal's_density_nm": 1.57, "segregation_energy_eV_per_Ti": {"about": "The film's energy with the dopants there, over that with them in its middle.", "in the top layer": {"r²SCAN+rVV10": -0.798, "r²SCAN": -0.742, "PBEsol": -0.916, "LDA": -1.053, "one-shot HSE06": -0.771, "methods_agree_on_the_sign": "yes"}, "in the second layer": {"r²SCAN+rVV10": -0.129, "r²SCAN": -0.104, "PBEsol": -0.119, "LDA": -0.138, "one-shot HSE06": -0.073, "methods_agree_on_the_sign": "yes"}}, "about_the_edges": "Against the vacuum beside each face. The film's own edges are its last filled and first empty levels, wherever in the film they lie.", "the_undoped_film's_own_edges_eV": {"r²SCAN+rVV10": {"top": {"ionisation_energy": 7.66, "electron_affinity": 3.38}, "bottom": {"ionisation_energy": 7.66, "electron_affinity": 3.38}, "gap": 4.29}, "one-shot HSE06": {"top": {"ionisation_energy": 8.44, "electron_affinity": 2.91}, "bottom": {"ionisation_energy": 8.43, "electron_affinity": 2.9}, "gap": 5.53}}, "about_the_sites": "Coordinations are Hoppe's effective ones, with their weighted bond lengths, and charges are Bader's.", "with_the_dopants": {"in the top layer": {"search": "PET-MAD relaxed 180 starts, of which 0 left the phase, and r²SCAN+rVV10 relaxed 3. Of PET-MAD's starts, 6 came from the forms that like dopants or hosts take. The others ended +0.17 and +0.45 eV from this one.", "r²SCAN+rVV10_change_in_the_bonds_far_from_them_A": 0.01, "that_change_in_each_layer_from_the_top_A": [0.52, 0.23, 0.09, 0.02, 0.01, 0.01], "solution_energy_eV_per_Ti": {"r²SCAN+rVV10": -0.668, "r²SCAN": -0.671, "PBEsol": -0.805, "LDA": -0.827, "one-shot HSE06": -0.713, "methods_agree_on_the_sign": "yes"}, "change_from_the_undoped_film_in_the_top's_vacuum_over_the_bottom's_eV": {"r²SCAN+rVV10": 0.82, "r²SCAN": 0.83, "PBEsol": 0.74, "LDA": 0.74}, "the_film's_own_edges_eV": {"r²SCAN+rVV10": {"top": {"ionisation_energy": 8.49, "electron_affinity": 4.32}, "bottom": {"ionisation_energy": 7.66, "electron_affinity": 3.49}, "gap": 4.17}, "one-shot HSE06": {"top": {"ionisation_energy": 9.24, "electron_affinity": 3.73}, "bottom": {"ionisation_energy": 8.41, "electron_affinity": 2.9}, "gap": 5.51}}, "r²SCAN+rVV10_sites": [{"what": "Ti", "depth_under_the_top_layer_A": -0.11, "coordination": 4.2, "bond_A": 1.87, "bader_charge_e": 2.25}]}, "in the second layer": {"search": "PET-MAD relaxed 180 starts, of which 2 left the phase, and r²SCAN+rVV10 relaxed 3. Of PET-MAD's starts, 6 came from the forms that like dopants or hosts take. The others ended +0.08 and +0.14 eV from this one.", "r²SCAN+rVV10_change_in_the_bonds_far_from_them_A": 0.01, "that_change_in_each_layer_from_the_top_A": [0.1, 0.15, 0.04, 0.02, 0.01, 0.01], "solution_energy_eV_per_Ti": {"r²SCAN+rVV10": 0.002, "r²SCAN": -0.033, "PBEsol": -0.008, "LDA": 0.089, "one-shot HSE06": -0.015, "methods_agree_on_the_sign": "no"}, "change_from_the_undoped_film_in_the_top's_vacuum_over_the_bottom's_eV": {"r²SCAN+rVV10": -0.01, "r²SCAN": -0.01, "PBEsol": -0.02, "LDA": -0.02}, "the_film's_own_edges_eV": {"r²SCAN+rVV10": {"top": {"ionisation_energy": 7.64, "electron_affinity": 4.35}, "bottom": {"ionisation_energy": 7.65, "electron_affinity": 4.35}, "gap": 3.29}, "one-shot HSE06": {"top": {"ionisation_energy": 8.41, "electron_affinity": 3.4}, "bottom": {"ionisation_energy": 8.42, "electron_affinity": 3.41}, "gap": 5.01}}, "r²SCAN+rVV10_sites": [{"what": "Ti", "depth_under_the_top_layer_A": 2.92, "coordination": 5.2, "bond_A": 1.949, "bader_charge_e": 2.33}]}, "in the middle": {"search": "PET-MAD relaxed 179 starts, of which 79 left the phase, and r²SCAN+rVV10 relaxed 4. Of PET-MAD's starts, 5 came from the forms that like dopants or hosts take. The others ended -0.48 (out of the phase), +0.10 and +0.11 eV from this one.", "r²SCAN+rVV10_change_in_the_bonds_far_from_them_A": 0.04, "that_change_in_each_layer_from_the_top_A": [0.08, 0.15, 0.17, 0.05, 0.02, 0.01], "solution_energy_eV_per_Ti": {"r²SCAN+rVV10": 0.13, "r²SCAN": 0.071, "PBEsol": 0.111, "LDA": 0.226, "one-shot HSE06": 0.058, "methods_agree_on_the_sign": "yes"}, "change_from_the_undoped_film_in_the_top's_vacuum_over_the_bottom's_eV": {"r²SCAN+rVV10": 0.1, "r²SCAN": 0.1, "PBEsol": 0.08, "LDA": 0.08}, "the_film's_own_edges_eV": {"r²SCAN+rVV10": {"top": {"ionisation_energy": 7.66, "electron_affinity": 4.57}, "bottom": {"ionisation_energy": 7.56, "electron_affinity": 4.47}, "gap": 3.09}, "one-shot HSE06": {"top": {"ionisation_energy": 8.43, "electron_affinity": 3.63}, "bottom": {"ionisation_energy": 8.33, "electron_affinity": 3.53}, "gap": 4.8}}, "r²SCAN+rVV10_sites": [{"what": "Ti", "depth_under_the_top_layer_A": 5.59, "coordination": 5.3, "bond_A": 1.956, "bader_charge_e": 2.34}]}}, "r²SCAN+rVV10_structure_with_the_dopants_in_the_top_layer": {"cell_A": [[5.015, 0.0, 0.0], [0.0, 10.076, 0.0], [0.0, 0.0, 29.2]], "fractional_positions": {"O": "0.5275 0.2360 0.7605; 0.0248 0.7719 0.7604; 0.4354 0.5158 0.7596; 0.5118 0.9653 0.7592; 0.0283 0.0530 0.7135; 0.9094 0.5405 0.7045; 0.5096 0.7588 0.6888; 0.4350 0.2493 0.6771; 0.5545 0.0070 0.6728; 0.4382 0.5062 0.6714; 0.0024 0.7824 0.6657; 0.9201 0.3110 0.6643; 0.0872 0.0506 0.6149; 0.0520 0.5492 0.6096; 0.5562 0.7510 0.5969; 0.5280 0.2519 0.5908; 0.5256 0.4996 0.5848; 0.5479 0.0006 0.5845; 0.0381 0.2868 0.5729; 0.0838 0.8071 0.5726; 0.9386 0.0484 0.5211; 0.9398 0.5494 0.5210; 0.4725 0.7482 0.5059; 0.4552 0.2482 0.5041; 0.4709 0.9975 0.4958; 0.4671 0.4984 0.4949; 0.9455 0.7966 0.4816; 0.9329 0.2998 0.4806; 0.0661 0.0470 0.4311; 0.0634 0.5468 0.4304; 0.5394 0.7478 0.4164; 0.5373 0.2474 0.4157; 0.5352 0.9967 0.4043; 0.5320 0.4966 0.4037; 0.0647 0.7951 0.3915; 0.0620 0.2937 0.3911; 0.9520 0.0378 0.3394; 0.9530 0.5371 0.3391; 0.4793 0.7456 0.3284; 0.4760 0.2457 0.3280; 0.4820 0.9942 0.3098; 0.4831 0.4940 0.3091; 0.9600 0.7793 0.3019; 0.9569 0.2799 0.3013; 0.0078 0.0087 0.2462; 0.0087 0.5093 0.2459; 0.4981 0.7424 0.2397; 0.4960 0.2412 0.2395", "Ti": "0.3784 0.1025 0.7279", "Hf": "0.2302 0.6436 0.7247; 0.8041 0.8871 0.7229; 0.6329 0.3886 0.7207; 0.7403 0.6239 0.6440; 0.7554 0.1478 0.6364; 0.3052 0.8805 0.6326; 0.2500 0.3720 0.6283; 0.2640 0.6278 0.5522; 0.2711 0.1192 0.5508; 0.7462 0.8718 0.5407; 0.7254 0.3753 0.5389; 0.7382 0.6232 0.4614; 0.7374 0.1235 0.4611; 0.2720 0.8720 0.4504; 0.2663 0.3718 0.4496; 0.2646 0.1230 0.3707; 0.2629 0.6237 0.3707; 0.7410 0.8714 0.3602; 0.7386 0.3713 0.3598; 0.7448 0.6256 0.2777; 0.7433 0.1255 0.2777; 0.2607 0.8689 0.2717; 0.2600 0.3686 0.2714"}}, "notes_on_the_results": {"doubts": ["The film with the dopants in the middle is only metastable. Another, in which the bonds far from them change by 0.39 Å, lies 0.48 eV a cell lower in r²SCAN+rVV10. No barrier towards the lower film was calculated, so this one may only rest on a shoulder on the way there.", "The undoped film may have such a lower form too, whether or not its own record has found one, so this doesn't show that the dopants cause it."]}, "run_times": ["a crystal's r²SCAN+rVV10 relaxation in VASP, with steps from PET-MAD, 2 runs (6 to 12 atoms): 218 to 430 s each on 8 vCPUs (AMD EPYC).", "a search of the faces with the learned potential PET-MAD, 4 runs (36 to 72 atoms): 100 to 260 s each on 16 vCPUs (AMD EPYC, Intel Xeon).", "a film's r²SCAN+rVV10 relaxation in VASP, with steps from PET-MAD, 14 runs (36 to 72 atoms): 788 to 2,075 s each on 16 vCPUs (AMD EPYC, Intel Xeon).", "a search of the dopants' sites with the learned potential PET-MAD, 6 runs (72 atoms): 143 to 270 s each on 32 vCPUs (AMD EPYC, Intel Xeon).", "a search of the dopants' sites with the learned potential PET-MAD, 6 runs (72 atoms): 31 to 100 s each on 8 vCPUs (AMD EPYC, Intel Xeon).", "a film's single points in VASP, in r²SCAN+rVV10, r²SCAN, PBEsol and the LDA, with Bader's charges by critic2, 4 runs (72 atoms): 1,173 to 1,817 s each on 16 vCPUs (AMD EPYC, Intel Xeon).", "a film's one-shot HSE06 single point in VASP, after one in r²SCAN+rVV10, 4 runs (72 atoms): 712 to 1,198 s each on 16 vCPUs (AMD EPYC).", "a crystal's single points in VASP, in r²SCAN+rVV10, r²SCAN, PBEsol and the LDA, with Bader's charges by critic2, 2 runs (6 to 24 atoms): 170 to 468 s each on 8 vCPUs (AMD EPYC).", "a crystal's one-shot HSE06 single point in VASP, after one in r²SCAN+rVV10, 3 runs (6 to 24 atoms): 135 to 284 s each on 8 vCPUs (AMD EPYC).", "a crystal's r²SCAN+rVV10 relaxation in VASP, with steps from PET-MAD (12 atoms): 473 s on 16 vCPUs (AMD EPYC).", "a crystal's single points in VASP, in r²SCAN+rVV10, r²SCAN, PBEsol and the LDA, with Bader's charges by critic2 (12 atoms): 176 s on 16 vCPUs (AMD EPYC)."]}